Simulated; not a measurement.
{"title": "On α-AlF₃(01-12) with one added AlF₃ unit, one Al atom takes 1 Me₂amd in exchange for the surface's halide", "sort": "ligand exchange", "process": "A model of a step in thermal atomic layer etching. Materials and reagents are varied systematically, so this pair needn't be a known or workable etch.", "surface": "α-AlF₃(01-12) with one added AlF₃ unit. The reacting atom is the added Al. It starts with 5 F as neighbours, of which 1 F is terminal.", "notation": "Each energy is that of its equation's right side less the left, so it's negative where energy is released. What isn't in square brackets is a gas. Me₂amd is N,N'-dimethylacetamidinate.", "series": [{"series": "On fluorides and fluorinated surfaces, a metal atom takes 1 Me₂amd in exchange for the surface's halide", "what_changes": "the surface", "here": "α-AlF₃(01-12) with one added AlF₃ unit"}, {"series": "On surfaces of AlF₃, a metal atom takes 1 Me₂amd in exchange for the surface's halide", "what_changes": "the face or the site", "here": "α-AlF₃(01-12) with one added AlF₃ unit"}, {"series": "On α-AlF₃(01-12) with one added AlF₃ unit, one Al atom takes 1 of an anionic ligand in exchange for the surface's halide", "what_changes": "the ligand", "here": "Me₂amd"}, {"series": "On α-AlF₃(01-12) with one added AlF₃ unit, one Al atom takes one Me₂amd after another", "what_changes": "their number", "here": 1}], "method": {"slab": "The slab was cut from the crystal, at r²SCAN+rVV10's lattice, as a stoichiometric and nonpolar one whose ending the learned potential PET-MAD chose. Both its sides were relaxed in r²SCAN+rVV10 before its lowest atoms were held. One formula unit was then put on top, in the lowest place that the potential found, as a model of a rough surface. For this record DFT relaxed all but the 56 held atoms of the slab's 196 (Al₄₉F₁₄₇), in a periodic cell of 13.87 by 13.87 Å at 88° (1.92 nm²) that is 32.5 Å high.", "dft": "Plane-wave PAW DFT in our DFT code, with a cutoff of 570 eV (around which the plane waves fade out), the Γ point alone, Gaussian smearing of 0.02 eV and a dipole correction. Each gas is one molecule in a box, at the same cutoff. Structures were converged on r²SCAN+rVV10's own forces, to 0.03 eV/Å unless a doubt says otherwise, by our optimiser, in which a learned potential only chooses the next point. Each energy is then a single point with a search for lower electronic states, magnetic ones included. The values in HSE06-D3(BJ), rev-vdW-DF2, RPBE and ωB97M-V are such single points on r²SCAN+rVV10's structures, and not those methods' own minima or saddles. RPBE has no dispersion term, so can put a state that dispersion binds, as it does a large adsorbed molecule, far too high.", "search": "Each changed surface was searched with the potential PET-MAD-S 1.6, learned from r²SCAN without spin, with D3(BJ) added, in 144 to 480 relaxations from random starts, short hot dynamics, ligands placed anew and hops of anions. Only forms in which every ligand is whole and bonded to the reacting atom, and no other metal atom has moved by over 1.6 Å, were counted. Those counts include a deeper search, from new starts and with more moves of anions, for the surface without its Al atom and 3 F. The vacancy was also searched without the limit on moves, which gained 0.1 eV at most. Molecules' shapes and spins were searched with the learned potential OrbMol-v2. DFT relaxed the lowest one or few of each, and its own lowest is given. A lower form may exist.", "crystal": "The bulk crystal is AlF₃ in the space group R-3c, relaxed in r²SCAN+rVV10, with a 5×5×5 mesh of k-points."}, "known_errors": ["This sort missed our check against the temperatures at which chlorosilanes and TiCl₄ begin to etch fluoride powders, which tests only an order. Over 17 cases, the energy of an atom's whole removal from one flat face in r²SCAN+rVV10 put 28 of 38 like pairs (74%) in the measured order, where the mark was 75% and chance gives 50%. Those cases rest on seven slabs, and no other ligand or sort of surface was tested.", "A search with twice the effort and another seed led DFT to a form of one of the changed surfaces over 0.1 eV lower in 11 of 46 repeated cases (by up to 1.33 eV). Those repeats were made without any deeper search. On halides, slabs with 1.5 to 2.1 times the atoms changed 12 cases' energies by 0.076 eV on average (2.1% of their mean size), and by at most 0.22. VASP, on the same structures and where it found the same total moments, changed 26 cases' energies by 0.035 eV on average (1.3% of their mean size), and by at most 0.18. A finer k-mesh changed 24 cases' energies by 0.007 eV on average (0.2% of their mean size), and by at most 0.08.", "With two or more ligands on the atom, one search alone can miss a far lower form. ", "Molecules and crystals passed our check of the changes between like cases, against measured or tabulated enthalpies, which include the vibrations that these energies lack. r²SCAN+rVV10's mean errors, with their shares of the enthalpies' mean size, were 0.17 eV (5%) for 19 sublimations of halides, 0.10 eV (9%) for 13 gaseous dimers and adducts, 0.31 eV (33%) for 9 gas reactions that each exchange two to four F for Cl (half of it from InF₃ alone) and 0.33 eV (35%) for 4 reactions that form gaseous acetylacetonates. In the first two groups its values mostly lie above the enthalpies. On r²SCAN+rVV10's structures the four shares were 4, 8, 50 and 52% in HSE06-D3(BJ); 11, 10, 39 and 46% in rev-vdW-DF2; 43, 42, 41 and 53% in RPBE; 4, 5, 35 and 24% in ωB97M-V.", "Energies are electronic ones, extrapolated to no smearing, with no zero-point, thermal or entropy terms and no spin–orbit coupling. They hold for this slab and coverage, and the slab's size wasn't varied for this case.", "These are differences between minima. No barrier was calculated, nor any decomposition of the ligands, and each gas is the one written molecule, though some would condense or form larger ones."], "values": [{"quantity": "energy to take up the last ligand from its acid", "definition": "[the starting surface] + H(Me₂amd) → [the surface with 1 Me₂amd on its Al atom and 1 F fewer] + HF", "eV": {"r²SCAN+rVV10": 0.02, "HSE06-D3(BJ)": -0.02, "rev-vdW-DF2": -0.02, "RPBE": 0.72, "ωB97M-V": -0.06}, "agreement": "The 4 methods with dispersion lie on both sides of zero, and span 0.08 eV."}, {"quantity": "energy for the atom to leave with its ligands", "definition": "[the surface with 1 Me₂amd on its Al atom and 1 F fewer] → [the surface without its Al atom and 3 F] + AlF₂(Me₂amd)", "eV": {"r²SCAN+rVV10": 3.08, "HSE06-D3(BJ)": 2.74, "rev-vdW-DF2": 2.52, "RPBE": 0.84, "ωB97M-V": 2.99}, "agreement": "The 4 methods with dispersion agree on the sign, and span 0.56 eV, or 18% of r²SCAN+rVV10's value. RPBE, without dispersion, has the same sign as r²SCAN+rVV10."}, {"quantity": "energy for the atom to leave as its plain halide", "definition": "[the starting surface] → [the surface without its Al atom and 3 F] + AlF₃", "eV": {"r²SCAN+rVV10": 3.51, "HSE06-D3(BJ)": 3.19, "rev-vdW-DF2": 2.85, "RPBE": 1.82, "ωB97M-V": 3.32}, "agreement": "The 4 methods with dispersion agree on the sign, and span 0.66 eV, or 19% of r²SCAN+rVV10's value. RPBE, without dispersion, has the same sign as r²SCAN+rVV10."}, {"quantity": "energy of the whole removal from this site", "definition": "[the starting surface] + H(Me₂amd) → [the surface without its Al atom and 3 F] + AlF₂(Me₂amd) + HF", "eV": {"r²SCAN+rVV10": 3.1, "HSE06-D3(BJ)": 2.71, "rev-vdW-DF2": 2.49, "RPBE": 1.56, "ωB97M-V": 2.92}, "agreement": "The 4 methods with dispersion agree on the sign, and span 0.61 eV, or 20% of r²SCAN+rVV10's value. RPBE, without dispersion, has the same sign as r²SCAN+rVV10."}, {"quantity": "energy of the whole removal from the bulk crystal", "definition": "[one Al atom's share of the bulk crystal] + H(Me₂amd) → AlF₂(Me₂amd) + HF", "eV": {"r²SCAN+rVV10": 3.02, "HSE06-D3(BJ)": 2.66, "rev-vdW-DF2": 2.47, "RPBE": 1.56, "ωB97M-V": 2.86}, "agreement": "The 4 methods with dispersion agree on the sign, and span 0.55 eV, or 18% of r²SCAN+rVV10's value. RPBE, without dispersion, has the same sign as r²SCAN+rVV10."}], "notes": ["In the search for the surface with 1 Me₂amd on its Al atom and 1 F fewer, the learned potential met a form 0.69 eV below its own lowest, in which a ligand was no longer bonded to the reacting atom, and which DFT didn't calculate. That form was passed over, so the state may be metastable."], "states": {"about": "All of these are r²SCAN+rVV10's, unless a key names another method. An atom's number is its place in the cell, and a bonded neighbour is any atom within about 1.3 times the sum of the covalent radii. A slab's gap and edges are those of the whole thin slab at its k-points, surface states and underside included, so they aren't the material's own. Where a molecule has no bound empty level, its LUMO is a state of its box. The dipole is the whole cell's, and is positive where its positive end is on top. Numbers differ from state to state. Positions are those of the reacting atom, its ligands and their bonded neighbours, or of the atoms around a vacancy, with the vacuum along +z.", "each": [{"state": "the starting surface", "formula": "Al₄₉F₁₄₇", "bonded_neighbours_Å": {"Al193": "F195 1.63, F181 1.83, F196 1.84, F194 1.84, F183 1.85"}, "bonds_that_tie_it_to_the_surface_Å": {"Al193": [1.83, 1.84, 1.84, 1.85]}, "bader_charges_e": {"Al193": 2.64}, "gap_eV": {"r²SCAN+rVV10": 6.67, "HSE06-D3(BJ)": 8.11}, "band_edges_from_the_vacuum_eV": {"r²SCAN+rVV10": {"highest_filled": -9.94, "lowest_empty": -3.27}, "HSE06-D3(BJ)": {"highest_filled": -11.13, "lowest_empty": -3.02}}, "dipole_e_Å": 0.18, "positions_Å": "F181 3.50 0.83 16.38; F183 1.04 3.36 16.57; Al193 2.30 2.06 16.99; F194 1.07 0.82 16.41; F195 2.34 2.02 18.61; F196 3.59 3.25 16.41"}, {"state": "the surface with 1 Me₂amd on its Al atom and 1 F fewer", "formula": "Al₄₉C₄H₉N₂F₁₄₆", "other_starts_relaxed_by_dft_lie_higher_by_eV": [0.01, 0.14, 0.23], "bonded_neighbours_Å": {"Al192": "F194 1.64, F193 1.74, F181 1.75, N200 1.85"}, "bonds_that_tie_it_to_the_surface_Å": {"Al192": [1.74, 1.75]}, "ligands'_bonds_to_metal_atoms_Å": ["Me₂amd: N196–Al45 1.93, N200–Al192 1.85"], "rise_from_its_starting_place_Å": 0.47, "bader_charges_e": {"Al192": 2.6, "N196": -1.42, "N200": -1.5, "sum over the ligands": -0.74}, "gap_eV": {"r²SCAN+rVV10": 4.43, "HSE06-D3(BJ)": 5.45}, "band_edges_from_the_vacuum_eV": {"r²SCAN+rVV10": {"highest_filled": -6.89, "lowest_empty": -2.46}, "HSE06-D3(BJ)": {"highest_filled": -7.53, "lowest_empty": -2.09}}, "dipole_e_Å": 1.32, "positions_Å": "Al45 0.56 3.81 14.96; F181 3.50 0.79 16.43; Al192 2.13 1.12 17.45; F193 0.91 0.39 16.45; F194 2.26 0.21 18.81; N196 0.29 3.92 16.87; C197 -0.99 4.51 17.32; C198 1.25 3.91 17.80; C199 1.41 5.08 18.74; N200 2.12 2.91 17.90; C201 3.27 3.08 18.82; H202 -1.04 4.58 18.41; H203 -1.21 5.49 16.90; H204 -1.80 3.82 17.05; H205 2.39 5.52 18.55; H206 0.66 5.84 18.57; H207 1.39 4.78 19.79; H208 2.94 3.12 19.85; H209 3.86 3.96 18.55; H210 3.94 2.22 18.71"}, {"state": "H(Me₂amd)", "formula": "C₄H₁₀N₂", "other_starts_relaxed_by_dft_lie_higher_by_eV": [0.05], "bonded_neighbours_Å": {"H1": "N2 1.00"}, "bader_charges_e": {"H1": 0.39, "N6": -1.24}}, {"state": "HF", "formula": "HF", "bonded_neighbours_Å": {"H1": "F2 0.92"}, "bader_charges_e": {"H1": 0.72, "F2": -0.72}}, {"state": "the surface without its Al atom and 3 F", "formula": "Al₄₈F₁₄₄", "bonded_neighbours_Å": {"F180": "Al35 1.66", "F192": "Al45 1.66", "Al45": "F192 1.66, F173 1.84, F169 1.84, F182 1.85, F174 1.86, F168 1.90", "Al34": "F150 1.73, F173 1.76, F149 1.76, F148 1.76, F152 1.76", "Al47": "F146 1.73, F65 1.75, F169 1.76, F145 1.76, F175 1.76", "F182": "Al16 1.76, Al45 1.85", "Al16": "F101 1.73, F102 1.75, F100 1.76, F182 1.76, F103 1.76"}, "gap_eV": {"r²SCAN+rVV10": 6.76, "HSE06-D3(BJ)": 8.2}, "dipole_e_Å": 0.0, "positions_Å": "Al16 -2.95 3.88 14.53; Al34 3.98 3.88 14.53; Al45 0.55 3.86 14.92; Al47 0.38 0.41 14.53; F180 3.59 0.81 16.50; F182 -1.21 4.09 14.41; F192 0.24 4.27 16.49"}, {"state": "AlF₂(Me₂amd)", "formula": "AlC₄H₉N₂F₂", "bonded_neighbours_Å": {"Al1": "F3 1.65, F2 1.65, N4 1.90, N8 1.90, C6 2.30"}, "bader_charges_e": {"Al1": 2.57, "F2": -0.89, "F3": -0.89, "N4": -1.47, "N8": -1.47}, "homo_lumo_gap_eV": {"r²SCAN+rVV10": 4.55, "HSE06-D3(BJ)": 5.52}, "positions_Å": "Al1 9.97 9.47 9.95; F2 11.59 9.46 9.61; F3 9.60 9.44 11.56; N4 8.90 10.60 8.87; C5 8.53 11.95 8.50; C6 8.36 9.52 8.30; C7 7.32 9.58 7.24; N8 8.88 8.41 8.82; C9 8.49 7.08 8.42; H10 9.06 12.65 9.14; H11 8.80 12.18 7.46; H12 7.46 12.13 8.63; H13 6.41 10.04 7.65; H14 7.07 8.60 6.86; H15 7.66 10.21 6.42; H16 8.72 6.88 7.36; H17 9.04 6.36 9.01; H18 7.42 6.89 8.58"}, {"state": "AlF₃", "formula": "AlF₃", "bonded_neighbours_Å": {"Al1": "F4 1.63, F3 1.63, F2 1.63"}, "bader_charges_e": {"Al1": 2.6, "F4": -0.87}}]}, "run_times": ["r²SCAN+rVV10 relaxation in our DFT code, with the learned potential PET-MAD choosing the steps, 7 runs (192 to 210 atoms): 95 to 338 s each on 16 vCPUs (AMD EPYC, Intel Xeon).", "r²SCAN+rVV10 single point in our DFT code, with a search for lower electronic states, 7 runs (192 to 210 atoms): 101 to 387 s each on 16 vCPUs (AMD EPYC, Intel Xeon).", "search for low forms with the learned potential PET-MAD and D3(BJ), 5 runs (192 to 210 atoms): 3,416 to 7,269 s each on 16 vCPUs (AMD EPYC).", "search for low forms with the learned potential PET-MAD and D3(BJ) (196 atoms): 4,768 s on 32 vCPUs (AMD EPYC).", "rev-vdW-DF2 single point in our DFT code, with a search for lower electronic states, 4 runs (192 to 210 atoms): 75 to 196 s each on 16 vCPUs (AMD EPYC, Intel Xeon).", "RPBE single point in our DFT code, with a search for lower electronic states, 4 runs (192 to 210 atoms): 63 to 93 s each on 16 vCPUs (AMD EPYC, Intel Xeon).", "HSE06-D3(BJ) single point in our DFT code, with a search for lower electronic states (196 atoms): 17 s on one H200.", "ωB97M-V single point in our DFT code, with a search for lower electronic states (196 atoms): 52 s on one H200.", "HSE06-D3(BJ) single point in our DFT code, with a search for lower electronic states, 3 runs (192 to 210 atoms): 418 to 734 s each on 16 vCPUs (AMD EPYC).", "a run of our DFT code that needed more memory (210 atoms): 552 s on 16 vCPUs (AMD EPYC).", "ωB97M-V single point in our DFT code, with a search for lower electronic states (210 atoms): 1,302 s on 32 vCPUs (Intel Xeon).", "search for a molecule's low forms with the learned potential OrbMol-v2, 4 runs (2 to 18 atoms): 16 to 80 s each on 8 vCPUs (AMD EPYC).", "r²SCAN+rVV10 relaxation of a molecule in our DFT code, with the learned potential OrbMol-v2 choosing the steps, 5 runs (2 to 18 atoms): 12 to 102 s each on 16 vCPUs (AMD EPYC, Intel Xeon).", "r²SCAN+rVV10 single point of a molecule in our DFT code, with a search for lower electronic states, 4 runs (2 to 16 atoms): 29 to 47 s each on 8 vCPUs (AMD EPYC).", "rev-vdW-DF2 single point of a molecule in our DFT code, with a search for lower electronic states, 3 runs (2 to 16 atoms): 18 to 47 s each on 8 vCPUs (AMD EPYC).", "RPBE single point of a molecule in our DFT code, with a search for lower electronic states, 3 runs (2 to 16 atoms): 9 to 29 s each on 8 vCPUs (AMD EPYC).", "HSE06-D3(BJ) single point of a molecule in our DFT code, with a search for lower electronic states, 2 runs (16 to 18 atoms): 27 to 95 s each on 16 vCPUs (AMD EPYC, Intel Xeon).", "ωB97M-V single point of a molecule in our DFT code, with a search for lower electronic states, 2 runs (16 to 18 atoms): 129 to 398 s each on 16 vCPUs (AMD EPYC, Intel Xeon).", "HSE06-D3(BJ) single point of a molecule in our DFT code, with a search for lower electronic states, 2 runs (2 to 4 atoms): 19 to 20 s each on 8 vCPUs (AMD EPYC).", "ωB97M-V single point of a molecule in our DFT code, with a search for lower electronic states, 2 runs (2 to 4 atoms): 63 to 66 s each on 8 vCPUs (AMD EPYC).", "ωB97M-V single point in our DFT code, with a search for lower electronic states, 2 runs (192 atoms): 1,727 to 2,219 s each on 16 vCPUs (AMD EPYC).", "r²SCAN+rVV10 single point of a molecule in our DFT code, with a search for lower electronic states (18 atoms): 91 s on 16 vCPUs (Intel Xeon).", "rev-vdW-DF2 single point of a molecule in our DFT code, with a search for lower electronic states (18 atoms): 38 s on 16 vCPUs (AMD EPYC).", "RPBE single point of a molecule in our DFT code, with a search for lower electronic states (18 atoms): 30 s on 16 vCPUs (Intel Xeon).", "r²SCAN+rVV10 single point of the bulk crystal in our DFT code, with a search for lower electronic states (8 atoms): 4 s on 16 vCPUs (AMD EPYC).", "rev-vdW-DF2 single point of the bulk crystal in our DFT code, with a search for lower electronic states (8 atoms): 4 s on 16 vCPUs (AMD EPYC).", "RPBE single point of the bulk crystal in our DFT code, with a search for lower electronic states (8 atoms): 3 s on 16 vCPUs (AMD EPYC).", "HSE06-D3(BJ) single point of the bulk crystal in our DFT code, with a search for lower electronic states (8 atoms): 42 s on 16 vCPUs (AMD EPYC).", "ωB97M-V single point of the bulk crystal in our DFT code, with a search for lower electronic states (8 atoms): 23 s on one H200."]}